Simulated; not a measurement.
{"formula": "Mg9Si5", "space_group": "R-3c", "property": "band gap under pressure", "method": {"name": "r²SCAN, from cells of slightly less and more volume with the shape and atoms relaxed, at 0 K", "program": "dft", "known_error": "In our tests of r²SCAN on nine mostly stiff crystals without moments, the gap's dE/d ln V was on average 1.0 eV from the measured one and its dE/dP 7 meV per GPa, though a soft crystal's error per GPa can be many times that."}, "caution": "Some of these results are doubtful; see the notes after them.", "values": {"gap_slope_with_pressure_meV_per_GPa": -9.9, "gap_slope_with_log_volume_eV": 0.62, "least_direct_gap_slope_with_log_volume_eV": 0.58, "hydrostatic_bulk_modulus_GPa": 62.2}, "structure": {"cell": {"a": 7.145, "c": 36.823}, "sites": [["Mg", "18e", 0.3991, 0, 0.25], ["Mg", "36f", 0.0115, 0.2611, 0.6944], ["Si", "6a", 0, 0, 0.25], ["Si", "12c", 0, 0, 0.0333], ["Si", "12c", 0, 0, 0.1368]], "relaxed_in": "r²SCAN", "starting_structure": "a calculated one from the Open Quantum Materials Database"}, "ground_state": {"method": "r²SCAN", "program": "dft", "energy_above_hull_meV_per_atom": 68, "band_gap_eV": 0.35, "magnetic_order": "none"}, "notes_on_the_results": {"notes": ["With 1% less and more volume (steps of 0.01 in ln V), and the shape and atoms relaxed, the pressure changes by +0.63 and −0.61 GPa, which is a bulk modulus of 62.2 GPa. Each 1% of volume changes a by 0.32% and c by 0.35%.", "The r²SCAN gap changes by −6 meV when squeezed and by +6 meV when stretched, so dE/d ln V is 0.62 eV and dE/dP is −9.9 meV per GPa.", "The least direct gap changes by −6 meV when squeezed and by +6 meV when stretched, so its dE/d ln V is 0.58 eV and its dE/dP is −9.4 meV per GPa.", "A slope of under 1 eV in the volume is within the method's error, so even its sign is unsure.", "The remaining notes are on the crystal's structure and ground state.", "In r²SCAN, a gap as narrow as this crystal's is often half the real one, or less."]}, "run_times": {"this_property": ["r²SCAN relaxation in a fixed cell, 5 runs (28 atoms, 81 k-points): from 9 s (1 step) to 14 s (3 steps) on 16 vCPUs (AMD EPYC), summing to 57 s.", "r²SCAN single point with band energies, 3 runs (28 atoms, 49 k-points, bands at 13 k-points): 7 to 9 s each on 16 vCPUs (AMD EPYC), summing to 24 s.", "Together these used 22 vCPU-minutes."]}}